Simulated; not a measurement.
{"formula": "PbTiO3", "space_group": "P4mm", "property": "surface energy and band edges", "of": {"face": "(1 0 0)", "terminations": ["PbO, with TiO2 at 1.92 Å beneath it as cut", "TiO2, with PbO at 1.92 Å beneath it as cut"]}, "method": {"name": "r²SCAN on a slab, with HSE06 for the band edges that are marked so", "program": "dft", "known_error": "In our tests on ten faces, ionisation energies were on average 0.4 eV off in HSE06 and 0.8 in r²SCAN, and up to 1.1 and 1.7 too low (MgO), and seven faces' affinities 0.3 and 0.4 eV off on average, and up to 0.9 and 1.2; the surface energy is untested."}, "notes": ["The cut breaks 17.4 Pb–O (2.48 to 2.81 Å) and 5.8 Ti–O (1.98 Å) bonds per nm², for the two new faces together.", "The slab's two sides differ, so its energy and stress are their means, and any pair of numbers is in the order of the terminations.", "The slab is bare and stoichiometric. A learned potential (PET-OMat) chose its cut and starting positions, from which r²SCAN relaxed it, with its middle held. A reconstruction may have been missed.", "The values leave out spin–orbit coupling.", "The remaining notes are on the crystal's structure and ground state.", "The gap in r²SCAN is typically 20 to 30% too narrow, by our tests."], "caution": "The crystal's structure or ground state is in some doubt; see the notes after the results.", "structure": {"cell": {"a": 3.842, "c": 4.486}, "sites": [["Pb", "1a", 0, 0, 0], ["Ti", "1b", 0.5, 0.5, 0.4515], ["O", "1b", 0.5, 0.5, 0.8396], ["O", "2c", 0.5, 0, 0.3486]], "relaxed_in": "r²SCAN", "starting_structure": "a measured one from the Crystallography Open Database", "slab": {"atoms": 30, "thickness_A": 23.1, "surface_cell": {"a": 3.84, "b": 4.49, "gamma": 90.0}}}, "values": {"mean_surface_energy_J_per_m2": 0.83, "ionisation_energy_eV": [4.63, 5.47], "electron_affinity_eV": [2.49, 3.32], "ionisation_energy_hse06_eV": [4.97, 5.8], "electron_affinity_hse06_eV": [1.9, 2.74], "mean_tensile_surface_stress_averaged_over_directions_N_per_m": 1.7, "outer_atoms_move_out_from_slab_middle_A": [{"Pb": -0.06, "O": -0.07}, {"Ti": -0.12, "O": {"least": -0.13, "greatest": 0.13}}]}, "measured": ["Measured on PbTiO3 (P4mm): ionisation energy 6.9 eV (valence band maximum relative to vacuum)."], "ground_state": {"method": "r²SCAN", "program": "dft", "energy_above_hull_meV_per_atom": 0, "magnetic_order": "none"}, "notes_on_the_results": {"notes": ["Another cut of this face gives 0.82 J/m².", "The remaining notes are on the crystal's structure and ground state.", "Its cell's c ends 8% longer than in the measured structure from which it began, which is beyond the usual error."]}, "run_times": {"this_property": ["The learned potential PET-OMat, first guess at the structure, which DFT may not use (5 atoms): 9 s on 4 vCPUs (AMD EPYC).", "The learned potential PET-OMat, screening and relaxations of candidate slabs, 4 runs (at most 128 atoms): from 48 s (1 face) to 4.7 min (12 faces) on 16 vCPUs (AMD EPYC), summing to 8.3 min.", "r²SCAN single point, 11 runs: from 22 s (30 atoms, 30 k-points, cell with vacuum) to 13 min (90 atoms, 60 k-points, cell with vacuum) on 16 vCPUs, summing to 31 min.", "r²SCAN single point, 10 runs: from 6 s (5 atoms, 210 k-points) to 2.7 min (40 atoms, 8 k-points, cell with vacuum) on 4 vCPUs, summing to 7.0 min.", "r²SCAN relaxation in a fixed cell, 6 runs (cell with vacuum): from 98 s (20 atoms, 20 k-points, 8 steps) to 4.6 min (60 atoms, 10 k-points, 6 steps) on 16 vCPUs, summing to 20 min.", "r²SCAN single point with band energies, 3 runs (cell with vacuum): from 82 s (30 atoms, 30 k-points, bands at 39 k-points) to 3.7 min (60 atoms, 18 k-points, bands at 26 k-points) on 16 vCPUs, summing to 7.6 min.", "r²SCAN single point with band energies, 2 runs (5 atoms, bands at 1 k-point): 2 s (108 k-points) and 6 s (180 k-points) on 4 vCPUs (AMD EPYC).", "HSE06 single point with band energies (5 atoms, 180 k-points, bands at 2 k-points): 11 s on 16 vCPUs (AMD EPYC).", "HSE06 single point, 3 runs (cell with vacuum): from 84 s (20 atoms, 12 k-points) to 12 min (40 atoms, 8 k-points) on 16 vCPUs, summing to 17 min.", "Together these used 23 vCPU-hours.", "These runs were for 5 cuts of its faces together."]}}